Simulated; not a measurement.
{"formula": "NiRh2Pd2", "space_group": "P-3m1", "property": "magnetocrystalline anisotropy and orbital moments", "method": {"name": "r²SCAN with spin–orbit coupling, in the projected form, by second variation, summed by tetrahedra", "program": "dft", "known_error": "On 20 ferromagnetic metals in our tests, given their measured structures and orders, it had the measured easy direction for 16 and the anisotropy constant within a factor of two for 10, but another order can reverse its sign. r²SCAN has no unique form for spins that can tilt. On 60 random magnets with small cells, in the DFT code but with smearing, older PAW data and coarser k-meshes, the spin–orbit part in its multicollinear form, which we trust less, differed from the projected form's by a median of 21%, and had the other sign for 6. In the projected form, second variation came within 10% of self-consistent runs for 56 of the 58 of those that had both."}, "notes": ["The anisotropy field is 2K/M, the magnetic hardness is √(K/μ₀M²), and the bound on the energy product is for a coercivity as large as that field.", "The anisotropy is for 0 K, and includes the dipolar energy. We haven't tested the orbital moments against measurements.", "The remaining notes are on the crystal's structure and ground state.", "r²SCAN can give a metal moments that are too large, or that the real one lacks, and can choose the wrong order."], "caution": "The crystal's structure or ground state is in some doubt; see the notes after the results.", "structure": {"cell": {"a": 2.713, "c": 10.888}, "sites": [["Ni", "1a", 0, 0, 0], ["Rh", "2d", "1/3", "2/3", 0.4011], ["Pd", "2d", "1/3", "2/3", 0.8099]], "relaxed_in": "r²SCAN", "starting_structure": "a calculated one from the Alexandria database"}, "values": {"anisotropy_constant_MJ_per_m3": 1.59, "anisotropy_energy_meV_per_magnetic_atom": 0.23, "easy_axis": "c", "direction_is_clear_of_the_k_point_error": true, "anisotropy_field_T": 6.1, "magnetic_hardness_parameter": 2.16, "bound_on_the_energy_product_kJ_per_m3": 86, "spin_magnetisation_T": 0.66, "orbital_moments_μB": {"spins along c": {"Ni": 0.07, "Rh": 0.068, "Pd": 0.031}, "spins along a": {"Ni": 0.063, "Rh": 0.07, "Pd": 0.035}}}, "ground_state": {"method": "r²SCAN", "program": "dft", "energy_above_hull_meV_per_atom": 79, "magnetic_order": "ferromagnetic", "kind_of_order_is_decided_in_this_method": false}, "notes_on_the_results": {"notes": ["Spin–orbit coupling is added to the collinear state by second variation. In r²SCAN the spin moments within atomic spheres are Ni 1.13, Rh 1.11, Pd 0.36 μB. The magnetic atoms are taken to be those of Ni and Rh.", "The easy axis is c. Spins at right angles to it, along a, cost 0.230 meV per magnetic atom more, so K = 1.59 MJ/m³, to within about 0.26 from the k-points and how they are summed.", "In meV per magnetic atom, the energy along a less that along c is made of +0.308 from spin–orbit coupling in second variation with smearing, −0.074 from removing the smearing and −0.004 from the dipolar fields between the atoms (without a sample's shape). Half the change in each element's spin–orbit energy is Ni +0.030, Rh +0.177, Pd +0.076. That splits what two elements cause together equally between them, and would add up to the first part if second order were exact.", "Orbital moments are means over a site's atoms, projected on orthogonalised (Löwdin) atomic orbitals, in second variation, and positive where parallel to the atom's spin.", "The dipolar part is summed over the spin density of the run without spin–orbit coupling. It leaves out each atom's field on itself, taking an atom to be all the points that lie nearest to it.", "In its projected form, r²SCAN sees the spin density only along the direction that is being tested, so a tilt of the spins away from that direction has no exchange field.", "The moments in this calculation differ from the ground state's by up to 0.23 μB, so it may be in another electronic state, with another anisotropy.", "The finest k-mesh has 21,168 points. The directions' energies are summed on it by tetrahedra, which have no smearing but converge more slowly with the k-mesh. The density, the spin and orbital moments and the elements' shares have a Gaussian smearing of 0.1 eV. The PAW data and the cutoff, of 528 eV, are the defaults of the DFT code.", "The remaining notes are on the crystal's structure and ground state.", "The magnetic order is undecided, since the lowest states are too close to rank with confidence.", "The ground state leaves out spin–orbit coupling, which is strong on Rh, and can change or remove the moments, and with them the order and any gap."]}, "run_times": {"this_property": ["r²SCAN single point (5 atoms, 784 k-points, spin-polarised): 22 s on 4 vCPUs (Intel Xeon).", "NumPy and SciPy, dipolar sum over the spin density: 3 s on 4 vCPUs (Intel Xeon).", "r²SCAN single point with force-theorem magnetic anisotropy, continued from the converged state, 2 runs (5 atoms, 784 k-points, spin-polarised): 2.7 min (6,272-point k-mesh for the non-self-consistent bands) and 6.6 min (21,168-point k-mesh for the non-self-consistent bands) on 4 vCPUs (Intel Xeon).", "Together these used 39 vCPU-minutes."]}}